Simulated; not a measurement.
{"formula": "Fe25Si9", "space_group": "P-3", "property": "magnetic moments under pressure", "method": {"name": "r²SCAN, from cells of slightly less and more volume with the shape and atoms relaxed, at 0 K", "program": "dft", "known_error": "In our tests of r²SCAN on three strongly magnetic metals, the net moment's fall with pressure was within 12% of the measured one in two of them, but three times too small in YFe₂, and in 29 crystals whose d ln m/d ln V was 1 or more, another meta-GGA found no magnetic order in half, and typically differed by a factor of two in the rest."}, "notes": ["The remaining notes are on the crystal's structure and ground state.", "r²SCAN puts the magnetic metals Cr, Fe and Co too low in energy beside many of their compounds, so one that has been made can seem unstable, most of all where that element is among its competing phases.", "r²SCAN can give a metal moments that are too large, or that the real one lacks, and can choose the wrong order."], "caution": "Some of these results are doubtful; see the notes after them.", "structure": {"cell": {"a": 6.818, "c": 9.735}, "sites": [["Fe", "1a", 0, 0, 0], ["Fe", "2c", 0, 0, 0.2511], ["Fe", "2d", "1/3", "2/3", 0.1308], ["Fe", "2d", "1/3", "2/3", 0.7371], ["Fe", "6g", 0.0217, 0.3419, 0.5743], ["Fe", "6g", 0.0257, 0.3567, 0.3215], ["Fe", "6g", 0.0872, 0.6765, 0.9366], ["Si", "1b", 0, 0, 0.5], ["Si", "2d", "1/3", "2/3", 0.4781], ["Si", "6g", 0.0068, 0.6809, 0.1832]], "relaxed_in": "r²SCAN", "starting_structure": "a guess, made by putting other elements into another crystal's structure, and relaxing or resizing it with learned potentials"}, "values": {"log_moment_slope_with_log_volume": null, "hydrostatic_bulk_modulus_GPa": null}, "ground_state": {"method": "r²SCAN", "program": "dft", "energy_above_hull_meV_per_atom": 53, "magnetic_order": "ferromagnetic"}, "notes_on_the_results": {"notes": ["Under pressure the cell has a strain that costs next to nothing, so no slope is given.", "Its elastic constants didn't settle whether the structure is mechanically stable, and these results are for it with its symmetry kept."]}, "run_times": {"this_property": ["r²SCAN relaxation in a fixed cell, 3 runs (34 atoms, 288 k-points, spin-polarised): from 3.0 min (13 steps) to 4.6 min (6 steps) on 16 vCPUs, summing to 12 min."]}}